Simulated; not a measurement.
{"formula": "Mg3NiPd2Ga3", "space_group": "P-62m", "property": "relaxed structure and formation energy", "method": {"name": "r²SCAN", "program": "dft", "known_error": "On alloys and other crystals with few anions or none in our tests, it missed measured formation enthalpies by 0.05 eV per atom and volumes by 1.5% on average. Its competing phases and elements may have used any of our builds. Put on one zero, their energies agreed within 0.13 meV per atom in nine of ten, but about one magnetic run in fifty ended in another state."}, "notes": ["A learned potential took the relaxation's first steps, and DFT finished it. No distortion of lower symmetry was looked for, except any that an order of spins or orbitals brings, so the crystal may be unstable against one.", "The hull is built from a list of measured and predicted phases of these elements, in the same method. Most of those were relaxed by a learned potential and then loosely by DFT, which in a few left the potential's cell as it was.", "In our tests the cohesive energies of 22 transition metals missed by 0.4 eV per atom on average, and a compound carries its elements' errors in proportion.", "The states at the Fermi level are averaged over about 0.1 eV.", "Our list of phases has no other structure of this formula, so none was compared."], "structure": {"cell": {"a": 7.196, "c": 3.138}, "sites": [["Mg", "3f", 0.3863, 0, 0], ["Ni", "1a", 0, 0, 0], ["Pd", "2d", "1/3", "2/3", 0.5], ["Ga", "3g", 0.7324, 0, 0.5]], "relaxed_in": "r²SCAN", "before_relaxation": {"source": "a calculated one from the Alexandria database", "space_group": "P-62m", "cell": {"a": 7.29, "c": 3.156}, "sites": [["Mg", "3f", 0.3854, 0, 0], ["Ni", "1a", 0, 0, 0], ["Pd", "2d", "1/3", "2/3", 0.5], ["Ga", "3g", 0.7301, 0, 0.5]]}}, "values": {"formation_energy_eV_per_atom": -0.492, "energy_above_hull_meV_per_atom": 38, "cohesive_energy_eV_per_atom": 3.44, "band_gap_eV": 0.0, "states_at_fermi_level_per_eV_per_atom": 0.33, "unenhanced_sommerfeld_coefficient_mJ_per_K2_per_mol_of_atoms": 0.78, "density_g_per_cm3": 6.53, "volume_Å3_per_atom": 15.63, "magnetic_order": "none", "dimensions_of_bonding": 3, "is_polar": false, "nearest_neighbours_Å": {"Ni–Ga": 2.48, "Pd–Ga": 2.67, "Mg–Pd": 2.73}, "neighbours": {"Mg": "4 Pd at 2.73 Å, 1 Ni at 2.78 Å, 6 Ga (4 at 2.92 and 2 at 2.94 Å) and 2 Mg at 3.14 Å", "Ni": "6 Ga at 2.48 Å and 3 Mg at 2.78 Å", "Pd": "3 Ga at 2.67 Å, 6 Mg at 2.73 Å and 2 Pd at 3.14 Å", "Ga": "2 Ni at 2.48 Å, 2 Pd at 2.67 Å, 6 Mg (4 at 2.92 and 2 at 2.94 Å) and 2 Ga at 3.14 Å"}, "shortest_distances_of_other_pairs_Å": {"Ni–Ni": 3.14}, "lowest_mixture_of_other_formulas": [{"formula": "Mg3Pd2Ga", "space_group": "Fd-3m", "share_of_atoms": 0.444, "formation_energy_eV_per_atom": -0.602, "structure_is_by_analogy": true}, {"formula": "Ni2Ga3", "space_group": "P-3m1", "share_of_atoms": 0.278, "formation_energy_eV_per_atom": -0.426, "structure_is_from": "the Materials Project"}, {"formula": "Mg2PdGa", "space_group": "P6_3/mmc", "share_of_atoms": 0.148, "formation_energy_eV_per_atom": -0.504, "structure_is_from": "OQMD"}, {"formula": "Mg2Pd2Ga3", "space_group": "C2/m", "share_of_atoms": 0.13, "formation_energy_eV_per_atom": -0.54, "structure_is_from": "Alexandria"}], "energy_above_that_mixture_meV_per_atom": 38}, "notes_on_the_results": {"notes": ["The formation energy is relative to hcp Mg, ferromagnetic fcc Ni, fcc Pd (ferromagnetic in r²SCAN, unlike the real metal; the moments lower that metal by about 10 meV per Pd atom) and α-Ga.", "No lower state came from starting with parallel or opposed spins."]}, "run_times": {"relaxation_and_ground_state": ["The learned potential PET-OMat, first guess at the structure, which DFT may not use (9 atoms): 9 s on 4 vCPUs (AMD EPYC).", "r²SCAN single point, 10 runs: from 8 s (9 atoms, 275 k-points, light settings) to 39 s (18 atoms, 150 k-points, spin-polarised, light settings) on 4 vCPUs (AMD EPYC), summing to 2.6 min.", "r²SCAN single point, 2 runs (18 atoms, spin-polarised, light settings): 23 s (216 k-points) and 32 s (198 k-points) on 16 vCPUs (AMD EPYC).", "r²SCAN relaxation (9 atoms, 324 k-points, 6 steps): 26 s on 4 vCPUs (AMD EPYC).", "r²SCAN relaxation (9 atoms, 784 k-points, 5 steps): 16 s on 16 vCPUs (AMD EPYC).", "r²SCAN single point with band energies (9 atoms, 468 k-points, bands at 152 k-points): 14 s on 16 vCPUs (AMD EPYC).", "Together these used 35 vCPU-minutes."]}}